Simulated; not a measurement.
{"formula": "Cr2GeC", "space_group": "P6_3/mmc", "property": "relaxed structure and ground state", "method": {"name": "HSEsol", "program": "dft", "in_general": "The crystal is relaxed with density functional theory in a plane-wave PAW code, using HSEsol, a hybrid of PBEsol with a quarter of exact exchange at short range, with spin. DFT starts from a learned potential's guess (PET-MAD or PET-OMat) where that lies near the starting structure, and from the starting structure too where the guess goes far. A few collinear magnetic orders are tried wherever a moment survives, and the relaxation keeps the starting symmetry unless such an order lowers it. All this is at 0 K, for perfectly ordered crystals, without zero-point energy, spin–orbit coupling, a Hubbard U or long-range dispersion forces. Here r²SCAN relaxes each crystal first and searches its magnetic orders. HSEsol then relaxes it again on a coarser k-mesh, and its energy is corrected to the usual mesh by the change that r²SCAN shows between the two. In HSE06, where we tested it, that leaves an error of about 2 meV per atom in an insulator, and up to 20 in a metal. Where both functionals give a crystal no moments and a gap of over 0.15 eV, and r²SCAN shows that the coarser mesh displaces its structure, that is corrected in the same way.", "caveats": ["In a magnetic alloy or element, HSEsol has several states of the d orbitals, and one of lower symmetry may lie below this one. In our tests in HSE06 one did in four of eight such metals, by 0.04 to 0.21 eV per atom.", "HSEsol keeps HSE06's screening length, which HSE06's authors chose partly by its agreement with 13 solids' measured band gaps."]}, "notes": ["In a magnetic alloy or element, HSEsol has several states of the d orbitals, and one of lower symmetry may lie below this one. In our tests in HSE06 one did in four of eight such metals, by 0.04 to 0.21 eV per atom.", "HSEsol began from r²SCAN's result, and ran on a coarser k-mesh. Its energy is corrected to the usual mesh by the change that r²SCAN shows between the two, which in a metal leaves it uncertain by 5 to 20 meV per atom."], "structure": {"cell": {"a": 3, "c": 12.268}, "sites": [["Cr", "4f", "1/3", "2/3", 0.5844], ["Ge", "2c", "1/3", "2/3", 0.25], ["C", "2a", 0, 0, 0]], "relaxed_in": "HSEsol", "starting_structure": "a calculated one from the Materials Project", "before_relaxation": {"space_group": "P6_3/mmc", "cell": {"a": 2.982, "c": 12.217}, "sites": [["Cr", "4f", "1/3", "2/3", 0.5888], ["Ge", "2c", "1/3", "2/3", 0.25], ["C", "2a", 0, 0, 0]]}}, "values": {"volume_Å3_per_atom": 11.96, "density_g_per_cm3": 6.55, "formation_energy_eV_per_atom": 0.005, "band_gap_eV": 0.0, "magnetic_order": "antiferromagnetic", "net_spin_moment_μB_per_formula_unit": 0.0, "largest_atomic_spin_moment_μB": 2.28}, "notes_on_the_results": {"notes": ["Relaxed Cr₂GeC: space group P6_3/mmc, 8 atoms in the primitive cell, 11.96 Å³ per atom, 6.55 g/cm³", "Neighbours: Cr has 3 C at 2.02 Å, 3 Ge at 2.67 Å and 9 Cr (3 at 2.70 and 6 at 3.00 Å). Ge has 6 Cr at 2.67 Å and 6 Ge at 3.00 Å [anticuboctahedron]. C has 6 Cr at 2.02 Å [CCr₆ octahedron, angles 84 to 96°].", "Formation energy: 0.005 eV per atom, from antiferromagnetic bcc Cr (space group Im-3m), Ge (space group Fd-3m) and graphite (space group P6_3/mmc).", "Magnetism: antiferromagnetic, with no net moment. Spins are opposed in all of the Cr–Cr pairs at 2.70 Å and in none at 3.00 Å. The spins form (001) layers 2.1 to 4.1 Å apart, two up and two down. The moments within atomic spheres, whose radii are about 0.4 of each atom's shortest bond and so grow with it, are Cr ±2.28, Ge ±0.08 μB. This order is the lowest that a search in r²SCAN found from 21 collinear starts. In r²SCAN itself, the best order with opposed spins lies 52 meV per Cr below parallel spins.", "r²SCAN had relaxed the crystal to 11.92 Å³ per atom.", "Band gap (HSEsol): none, so it is a metal."]}, "run_times": {"this_calculation": ["r²SCAN single point, 23 runs (8 atoms): from 6 s (128 k-points, spin-polarised) to 37 s (432 k-points, spin-polarised, light settings) on 4 vCPUs (Intel Xeon), summing to 6.6 min.", "r²SCAN single point, 8 runs (16 atoms, spin-polarised): from 6 s (216 k-points, light settings) to 58 s (462 k-points) on 16 vCPUs, summing to 2.3 min.", "r²SCAN relaxation, 10 runs (spin-polarised): from 9 s (8 atoms, 676 k-points, 7 steps) to 60 s (16 atoms, 192 k-points, 5 steps) on 16 vCPUs, summing to 4.8 min.", "r²SCAN relaxation (8 atoms, 588 k-points, spin-polarised, 9 steps): 3.3 min on 16 vCPUs (Intel Xeon).", "HSEsol single point, 6 runs (8 atoms, 243 k-points, spin-polarised): 78 s to 2.5 min each on 16 vCPUs, summing to 10 min.", "HSEsol relaxation, 2 runs (8 atoms, 243 k-points, spin-polarised): 6.1 min (5 steps) and 8.3 min (6 steps) on 16 vCPUs.", "Together these used 9.8 vCPU-hours."]}}